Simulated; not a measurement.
{"formula": "Rb2CuICl3", "space_group": "Aea2", "property": "relaxed structure and formation energy", "method": {"name": "r²SCAN+rVV10", "program": "dft"}, "notes": ["A learned potential took the relaxation's first steps, and DFT finished it. No distortion of lower symmetry was looked for, except any that an order of spins or orbitals brings, so the crystal may be unstable against one.", "The values with spin–orbit coupling rest on a further run, with no atom moved and the spins started along c. All the others leave it out.", "The hull is built from a list of measured and predicted phases of these elements, in the same method. Most of those were relaxed by a learned potential and then loosely by DFT, which in a few left the potential's cell as it was.", "In our tests the cohesive energies of 22 transition metals missed by 0.4 eV per atom on average, and a compound carries its elements' errors in proportion.", "A label such as Rb1 counts that element's sites, in the structure's order.", "The formation energy is relative to bcc Rb, fcc Cu, solid I₂ and Cl₂ molecules.", "Our list of phases has no other structure of this formula, so none was compared.", "r²SCAN binds monovalent Cu in halides too weakly against divalent Cu and the metal, by 0.3 to 0.5 eV for each Cu atom in our tests against measurement. So it makes the real CuCl, CuBr and CuI unstable, and halides with less Cu too stable.", "Its gap is called direct or indirect in the zone of the magnetic cell, which is twice as large as the crystal's primitive cell and folds its bands.", "Without a U, the gap in r²SCAN+rVV10 of a compound with moments on an open d shell can be several times too narrow.", "r²SCAN+rVV10 can choose the wrong magnetic order, or give one to a crystal that really has none."], "caution": "Some of these results are doubtful; see the notes after them.", "structure": {"cell": {"a": 7.209, "b": 7.209, "c": 16.455}, "sites": [["Rb", "4a", 0, 0, 0], ["Rb", "4a", 0, 0, 0.262], ["Cu", "4a", 0, 0, 0.6198], ["I", "4a", 0, 0, 0.7871], ["Cl", "4a", 0, 0, 0.4776], ["Cl", "8b", 0.2218, 0.2218, 0.6252]], "relaxed_in": "r²SCAN+rVV10", "before_relaxation": {"source": "a calculated one, made by putting other elements into a structure from the Materials Project or the Crystallography Open Database and relaxing it with the learned potential PET-OMat", "space_group": "Aea2", "cell": {"a": 7.474, "b": 7.472, "c": 16.717}, "sites": [["Rb", "4a", 0, 0, 0], ["Rb", "4a", 0, 0, 0.2607], ["Cu", "4a", 0, 0, 0.6171], ["I", "4a", 0, 0, 0.7834], ["Cl", "4a", 0, 0, 0.4761], ["Cl", "8b", 0.2143, 0.2138, 0.6228]]}}, "values": {"formation_energy_eV_per_atom": -1.525, "energy_above_hull_meV_per_atom": 13, "cohesive_energy_eV_per_atom": 3.12, "band_gap_eV": 0.86, "gap_is_direct": false, "least_direct_gap_eV": 0.94, "density_g_per_cm3": 3.63, "volume_Å3_per_atom": 30.54, "magnetic_order": "antiferromagnetic", "kind_of_order_is_decided_in_this_method": false, "net_moment_μB_per_formula_unit": 0.0, "formation_energy_with_spin_orbit_eV_per_atom": -1.523, "band_gap_with_spin_orbit_eV": 0.83, "dimensions_of_bonding": 3, "is_polar": true, "nearest_neighbours_Å": {"Cu–Cl": 2.26, "Cu–I": 2.75, "Rb–Cl": 3.29}, "neighbours": {"Rb1": "8 Cl (4 at 3.29 and 4 at 3.62 Å) and 1 I at 3.50 Å", "Rb2": "5 Cl (4 at 3.41 and 1 at 3.55 Å) and 4 I at 3.63 Å", "Cu": "5 Cl (2 at 2.26, 1 at 2.34 and 2 at 2.84 Å) and 1 I at 2.75 Å [CuCl₅I octahedron, uneven bonds]", "I": "1 Cu at 2.75 Å and 5 Rb (1 at 3.50 and 4 at 3.63 Å)", "Cl1": "1 Cu at 2.34 Å and 5 Rb (1 at 3.55 and 4 at 3.62 Å)", "Cl2": "2 Cu at 2.26 and 2.84 Å (176° apart) and 4 Rb (2 at 3.29 and 2 at 3.41 Å)"}, "lowest_mixture_of_other_formulas": [{"formula": "Rb2CuCl4", "space_group": "Cmce", "share_of_atoms": 0.571, "formation_energy_eV_per_atom": -1.693, "structure_is_from": "the Materials Project"}, {"formula": "RbCl", "space_group": "Pm-3m", "share_of_atoms": 0.204, "formation_energy_eV_per_atom": -2.282, "structure_is_from": "the Materials Project"}, {"formula": "Cu3I4", "space_group": "P-43m", "share_of_atoms": 0.143, "formation_energy_eV_per_atom": -0.217, "structure_is_from": "OQMD"}, {"formula": "RbI3", "space_group": "Pnma", "share_of_atoms": 0.082, "formation_energy_eV_per_atom": -0.905, "structure_is_from": "the Materials Project"}], "energy_above_that_mixture_meV_per_atom": 13}, "notes_on_the_results": {"notes": ["Through its 1 I and 5 Cl, Cu shares corners with 4 Cu (Cu–Cl–Cu 176°). That count leaves out Rb.", "The RbCl in the mixture lies 5 meV per atom below its usual form, which is in space group Fm-3m (COD 9009736).", "The magnetic order is undecided, since the lowest states are too close to rank with confidence.", "The gap depends on the order: in r²SCAN+rVV10 and on the same k-points, another state, with a net moment of 1.0 μB per formula unit, has a gap that is 0.08 eV narrower."], "on_the_method": {"known_error": "On compounds with a large volume per atom in our tests, it missed measured formation enthalpies by 0.06 eV per atom and volumes by 1.7% on average. Its competing phases and elements may have used any of our builds. Put on one zero, their energies agreed within 0.13 meV per atom in nine of ten, but about one magnetic run in fifty ended in another state."}}, "run_times": {"relaxation_and_ground_state": ["The learned potential PET-MAD, first guess at the structure, which DFT may not use (14 atoms): 13 s on 4 vCPUs (Intel Xeon).", "r²SCAN+rVV10 single point, 2 runs (14 atoms): 25 s (48 k-points, light settings) and 56 s (24 k-points, spin-polarised) on 4 vCPUs (Intel Xeon).", "r²SCAN+rVV10 single point, 15 runs (spin-polarised): from 7 s (14 atoms, 48 k-points, light settings) to 63 s (56 atoms, 16 k-points, light settings) on 16 vCPUs, summing to 6.6 min.", "r²SCAN+rVV10 relaxation (14 atoms, 48 k-points, spin-polarised, 5 steps): 29 s on 16 vCPUs (Intel Xeon).", "r²SCAN+rVV10 single point with band energies, 3 runs (28 atoms, spin-polarised): from 43 s (18 k-points, bands at 14 k-points) to 1.9 min (48 k-points, bands at 39 k-points) on 16 vCPUs (Intel Xeon), summing to 4.0 min.", "r²SCAN+rVV10+SOC single point with band energies (28 atoms, 18 k-points, bands at 14 k-points): 41 s on 16 vCPUs (AMD EPYC).", "Together these used 3.2 vCPU-hours."]}}